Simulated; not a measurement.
{"formula": "Sc4HfAg", "space_group": "P4/mmm", "property": "plasma frequency and Fermi velocity", "method": {"name": "r²SCAN", "program": "The DFT code and BoltzTraP2 26.3.1", "known_error": "In our tests on 28 metals, its plasma frequencies missed the measured ones by 13% in the median and were mostly too high, most of all in the magnets Fe and FeSn, at 1.7 and 2.6 times the measured."}, "notes": ["BoltzTraP2 interpolated the bands from 3364 irreducible k-points. The sums over the Fermi surface are at 300 K, without spin–orbit coupling. The plasma frequency is Drude's, unscreened. All electrons are taken to have one mean free path λ, which isn't calculated. Correlations that make electrons heavier are left out.", "These are the figures of the magnetic order that is given, and can change much with that order."], "caution": "The crystal's structure or ground state is in some doubt; see the notes after the results.", "values": {"plasma_frequency_eV": 2.58, "rms_fermi_velocity_1e5_m_per_s": 2.18, "resistivity_times_mean_free_path_1e-16_ohm_m2": 19.0, "lowest_plasma_frequency_eV": 1.1, "highest_plasma_frequency_eV": 3.06, "resistivity_times_mean_free_path_along_best_axis_1e-16_ohm_m2": 14.0, "resistivity_times_mean_free_path_along_worst_axis_1e-16_ohm_m2": 68.1}, "structure": {"cell": {"a": 3.236, "c": 13.089}, "sites": [["Sc", "2g", 0, 0, 0.355], ["Sc", "2h", 0.5, 0.5, 0.1691], ["Hf", "1a", 0, 0, 0], ["Ag", "1d", 0.5, 0.5, 0.5]], "relaxed_in": "r²SCAN", "starting_structure": "a calculated one from the Alexandria database"}, "ground_state": {"method": "r²SCAN", "program": "dft", "energy_above_hull_meV_per_atom": 81, "magnetic_order": "antiferromagnetic"}, "notes_on_the_results": {"notes": ["The plasma frequency is 3.06 eV in the ab plane and 1.10 along c, with a root mean square of 2.58. On their own k-mesh, these sums have 1.22 states per eV and atom at the Fermi level.", "The resistivity times λ is 14.0 × 10⁻¹⁶ Ω m² in the ab plane and 68.1 along c, with a harmonic mean of 19.0.", "The remaining notes are on the crystal's structure and ground state.", "DFT often gives a metal weak moments that the real one lacks, so this one's may not be real."]}, "run_times": {"this_property": ["r²SCAN single point with band energies, 16 runs (12 atoms, 392 k-points, spin-polarised): from 42 s (bands at 45 k-points) to 2.8 min (bands at 653 k-points) on 16 vCPUs, summing to 22 min.", "BoltzTraP2, band interpolation and Boltzmann transport, 5 runs (12 atoms, 26 bands): from 5 s (100 irreducible k-points) to 20 s (1,305 irreducible k-points) on 4 vCPUs (AMD EPYC), summing to 51 s.", "BoltzTraP2, band interpolation and Boltzmann transport (12 atoms, 26 bands, 3,364 irreducible k-points): 80 s on 32 vCPUs (AMD EPYC).", "Together these used 6.6 vCPU-hours."]}}